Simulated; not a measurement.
{"formula": "B6P", "space_group": "R-3m", "property": "relaxed structure and ground state", "method": {"name": "SCAN", "program": "VASP 6.6.1", "in_general": "The crystal is relaxed with density functional theory in VASP, a plane-wave PAW code, using SCAN, a meta-GGA functional, with spin. DFT starts from a learned potential's guess (PET-MAD or PET-OMat) where that lies near the starting structure, and from the starting structure too where the guess goes far. A few collinear magnetic orders are tried wherever a moment survives, and the relaxation keeps the starting symmetry unless such an order lowers it. All this is at 0 K, for perfectly ordered crystals, without zero-point energy, spin–orbit coupling, a Hubbard U or long-range dispersion forces. VASP gives the energies, forces and stresses, and our own optimiser moves the atoms and the cell, with the stress corrected for the finite cutoff."}, "values": {"volume_Å3_per_atom": 8.65, "density_g_per_cm3": 2.63, "formation_energy_eV_per_atom": -0.329, "band_gap_eV": 2.7, "least_direct_gap_eV": 2.88, "magnetic_order": "none"}, "structure": {"cell": {"a": 5.962, "c": 11.801}, "sites": [["B", "18h", 0.1047, 0.8953, 0.3826], ["B", "18h", 0.1556, 0.8444, 0.5284], ["P", "6c", 0, 0, 0.0948]], "relaxed_in": "SCAN", "starting_structure": "a calculated one from the Materials Project", "before_relaxation": {"space_group": "R-3m", "cell": {"a": 5.979, "c": 11.828}, "sites": [["B", "18h", 0.1046, 0.8954, 0.3826], ["B", "18h", 0.1556, 0.8444, 0.5285], ["P", "6c", 0, 0, 0.0947]]}}, "notes_on_the_results": {"notes": ["Relaxed B₆P: space group R-3m, 14 atoms in the primitive cell, 8.65 Å³ per atom, 2.63 g/cm³", "Neighbours: B1 has 6 B at 1.73 to 1.87 Å. B2 has 5 B (2 at 1.74, 2 at 1.77 and 1 at 1.80 Å) and 1 P at 1.91 Å. P has 3 B at 1.91 Å and 1 P at 2.24 Å.", "Formation energy: −0.329 eV per atom, from α-rhombohedral B (space group R-3m) and black P (space group Cmce; measured enthalpies usually start from red P or else from white P, which lies higher).", "Magnetism: no moments survive from a start with parallel spins.", "Band gap (SCAN): 2.70 eV, indirect, from the zone-boundary point k = (0, 0, 1.5) to the zone-boundary point k = (0.5, 0, 0.5). The least direct gap is 2.88 eV, at the zone-boundary point k = (0.5, 0, 0.5). Here k is in the reciprocal axes of the conventional cell."]}, "run_times": {"this_calculation": ["VASP, SCAN single point, 2 runs (14 atoms): 43 s (50 k-points, spin-polarised, light settings) and 55 s (175 k-points) on 4 vCPUs (AMD EPYC).", "The learned potential PET-OMat, finite-difference Hessian to precondition DFT's relaxation (14 atoms): 13 s on 4 vCPUs (AMD EPYC).", "VASP, SCAN relaxation (14 atoms, 50 k-points, 3 steps): 77 s on 4 vCPUs (AMD EPYC).", "VASP, SCAN single point with band energies (14 atoms, 80 k-points, bands at 96 k-points): 3.2 min on 4 vCPUs (AMD EPYC).", "Together these used 25 vCPU-minutes."]}}